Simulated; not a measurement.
{"film": "amorphous In–Zn oxide (In:Zn = 1:2)", "defect": "one H in an oxygen vacancy", "method": "Plane-wave PAW DFT in VASP 6.6.1, with the potentials In_d, Ga_d_GW, Zn, O and H, at 450 eV, in a periodic amorphous cell of about 72 metal atoms, made self-consistent at the one k-point (¼, ¼, ¼). Each run begins with a rough one in PBEsol, which in a charged cell gives a BRMIX warning, as it starts from neutral atoms. Every run is a single point at a structure that r²SCAN relaxed in our DFT code, in a cell that a learned potential had quenched. A defect's structure is a minimum from a search about one site. It needn't be the lowest there, nor its charge the stable one. The cell has one defect for about 100 O, and a uniform background cancels any charge. Its O are matched to the perfect film's by the least movement, which also names any vacant site, and a distance from the defect is from the nearest of that site and its H. r²SCAN and LAK are meta-GGAs, and HSE06 is a screened hybrid. A quadrupole coupling, as NMR sees it, is C_Q = eQV_zz/h, where V_zz is the largest principal value in size of the electric field gradient at the nucleus, with the atoms at rest and no spin. η is that tensor's asymmetry, from 0 to 1, and near 1 the sign of C_Q means little. Q is 2.85783 for ²H, −25.58 for ¹⁷O, 772 for ¹¹⁵In, 107 for ⁷¹Ga and 122 for ⁶⁷Zn, in mb (Pyykkö, Mol. Phys. 116, 1328, 2018), the last good to 8%. The cores are frozen, so their polarisation is left out. The atoms described are any H, any hydroxyl's O, the nearest metal to any H on metal and, where electrons are trapped, the nearby metal or pair of metals whose spheres gain most s electrons in r²SCAN. Beside an H, those must also match the metals that hold the electrons in our DFT code. If that leaves no O or no metal, the most changed one is added, which is that within 4 Å whose 1s level the defect moves most, up or down. In, Ga and Zn count as bonded to O within 2.65, 2.35 and 2.5 Å, and to H within 2.45, 2.2 and 2.25, and H to O within 1.3.", "film's_making": "The film is modelled by 7 cubic, periodic and stoichiometric cells of 156 atoms, with no surface and no hydrogen of their own. A learned potential cooled each from a melt, at 10 K/ps from 1,900 to 700 K, at no pressure. 1 more of this film's cells was dropped for beginning to crystallise. r²SCAN relaxed the cells to zero pressure, though a cube keeps a shear stress of about 1 GPa, and aged them: it put a vacancy (neutral, and +2) or a proton at each O, or a hydride beside each metal atom, relaxed, undid that and relaxed again, and kept any form that was over 0.04 eV lower with no O–O or metal–metal bond. A wider search can still find lower ones. A sputtered or ALD film isn't made so, and its structure may differ.", "known_errors": "Against PySCF's r²SCAN with all electrons in 11 small molecules, the gradients at In, Ga and Zn were on average 10 to 12% too small with the usual potentials, and 2 to 4% with semicore ones, which free the next s and p shells. With either they were about 4% too small at O, and 3% too large at H. In four cells of amorphous InGaZnO₄, semicore potentials raised In's by 10%, Ga's by 9% and Zn's by 4%. No value here is corrected for that. In five defects' cells with the usual potentials, a cutoff of 600 eV or four k-points moved an element's in r²SCAN by under 1% on average. No larger cell was tried, and no second code has repeated a film.", "lab_check": "Against seven measured couplings of Zn, Ga and O in crystalline oxides and hydroxides, r²SCAN's median miss was 20%, which misses our bar of 15%, LAK's 20% and HSE06's 18%. r²SCAN's were 20 to 26% too small at three Ga, 43% at the one Zn, and up to 17% too large at three O. With semicore potentials, which we tried afterwards, its median miss was 18%. We found none at In or H, or in a film.", "series": "Quadrupole couplings: single H atoms in oxygen vacancies in amorphous In–Zn oxide (In:Zn = 1:2)", "cell": {"name": "cell 1, site 154", "atoms_with_no_defect": "In24 Zn48 O84", "side_Å": 12.46, "film's_density_g/cm³": 6.17}, "charge": "+1", "hydrogen_is": "H on metal", "metals_about_the_vacant_site_in_the_perfect_film": "In2Zn2", "atoms_within_4_Å_of_the_defect_or_described_below,_by_their_numbers_in_this_cell,_xyz_in_Å": "the vacant site: -0.18 -0.18 0.16; H 155: 0.00 0.00 0.00; Zn 66: 1.29 -1.25 -0.38; In 14: -1.13 0.89 -1.32; In 4: 1.15 1.14 1.43; O 114: 0.73 -2.42 1.02; O 92: -2.74 0.75 0.04; O 85: 2.68 -0.26 0.56; O 139: 1.49 2.41 -0.46; O 99: 0.39 0.76 -2.78; Zn 38: -1.15 -2.83 0.99; O 95: 0.45 0.08 3.14; O 84: -0.34 2.66 1.58; O 72: 1.53 -1.71 -2.22; O 115: -1.94 -0.71 -2.54; Zn 33: -0.08 -1.09 -3.28; Zn 45: -3.49 -0.77 1.02; Zn 24: -2.38 2.35 1.21; O 113: -2.86 -2.48 0.26; O 125: -1.37 2.96 -1.45; O 126: -1.37 -2.13 2.91; Zn 65: -1.77 -0.17 3.44; In 15: 0.75 -2.11 3.13; Zn 48: 1.84 2.12 -2.47; Zn 54: -2.67 -2.33 -1.72", "nuclei": [{"nucleus": "²H of atom 155", "is": "an H on metal", "neighbours_(and_how_many_O_each_metal_has)": "Zn at 1.83 Å (3 O), In at 1.95 Å (4 O), In at 2.16 Å (5 O); nearest O at 2.72 and 2.75 Å", "C_Q_MHz": {"r²SCAN": 0.033, "LAK": 0.035, "HSE06": 0.034}, "η": {"r²SCAN": 0.9, "LAK": 0.9, "HSE06": 0.93}}, {"nucleus": "¹⁷O of atom 114", "is": "the most changed O within 4 Å", "neighbours_(and_how_many_O_each_metal_has)": "Zn at 1.91 Å (3 O), Zn at 1.92 Å (4 O), Zn at 2.05 Å (4 O), In at 2.13 Å (6 O)", "from_the_defect_Å": 2.56, "in_the_perfect_film": "Zn at 1.94 Å (4 O), Zn at 1.95 Å (4 O), Zn at 1.96 Å (4 O), In at 2.12 Å (6 O)", "moved_from_there_Å": 0.13, "in_the_perfect_film_in_r²SCAN": {"C_Q_MHz": -2.11, "η": 0.51}, "C_Q_MHz": {"r²SCAN": -2.12, "LAK": -1.99, "HSE06": -2.24}, "η": {"r²SCAN": 0.89, "LAK": 0.96, "HSE06": 0.82}}, {"nucleus": "⁶⁷Zn of atom 66", "is": "the nearest metal to an H on metal", "neighbours": "O at 1.91, 1.91 and 1.95 Å; H at 1.83 Å; nearest metal In at 3.00 Å", "from_the_defect_Å": 1.83, "in_the_perfect_film": "O at 1.91, 1.94, 1.96 and 2.02 Å; nearest metal Zn at 2.80 Å", "moved_from_there_Å": 0.13, "in_the_perfect_film_in_r²SCAN": {"C_Q_MHz": 17.1, "η": 0.98}, "C_Q_MHz": {"r²SCAN": 27.6, "LAK": 27.8, "HSE06": 27.9}, "η": {"r²SCAN": 0.53, "LAK": 0.53, "HSE06": 0.56}}], "other_atoms_within_4_Å": {"columns": "the atom (and its neighbours), its distance from the defect in Å, C_Q in MHz in the perfect film in r²SCAN, the same here in r²SCAN, LAK and HSE06, and η here in r²SCAN", "rows": ["In 14 (4 O and 1 H, was 5 O) 1.95 200 266 263 281 0.40", "In 4 (5 O and 1 H, was 6 O) 2.16 -78 101 101 106 0.47", "O 92 (In2Zn2) 2.72 2.02 -1.96 -1.81 -2.05 0.85", "O 85 (InZn3) 2.75 1.92 -2.39 2.26 -2.57 0.95", "O 139 (In3Zn) 2.87 2.39 2.34 2.23 2.42 0.95", "O 99 (InZn3) 2.91 2.09 2.38 2.22 2.45 0.11", "Zn 38 (4 O) 2.94 -27.8 -27.3 -27.4 -28.4 0.96", "O 95 (In2Zn2) 3.05 1.32 1.93 1.78 2.07 0.49", "O 84 (In3Zn) 3.12 2.15 2.08 1.90 2.25 0.51", "O 72 (InZn3) 3.19 1.85 2.08 2.05 2.07 0.36", "O 115 (InZn3) 3.27 1.73 1.70 1.61 1.77 0.30", "Zn 33 (4 O) 3.46 28.9 28.3 28.9 28.5 0.57", "Zn 45 (4 O) 3.48 -13.4 -11.6 -11.8 -12.2 0.64", "Zn 24 (4 O, was 5 O) 3.51 -15.5 -17.5 -18.0 -18.0 0.21", "O 113 (Zn4) 3.54 -1.78 -0.84 -0.78 -0.89 0.91", "O 125 (In2Zn) 3.57 3.81 3.69 3.43 3.89 0.15", "O 126 (In2Zn2) 3.58 -1.82 2.62 2.35 2.80 0.77", "Zn 65 (5 O) 3.65 -19.7 -16.6 -17.0 -17.2 0.31", "In 15 (6 O) 3.66 313 279 277 294 0.43", "Zn 48 (5 O) 3.74 22.1 20.6 21.2 20.8 0.52", "Zn 54 (4 O) 3.80 16.7 19.0 19.4 19.1 0.43"]}, "run_times": ["r²SCAN ground state, with core levels and field gradients, in VASP, 2 runs (156 atoms): 547 to 585 s each on 16 vCPUs (AMD EPYC, Intel Xeon).", "LAK ground state, with core levels and field gradients, in VASP (156 atoms): 656 s on 16 vCPUs (Intel Xeon).", "HSE06 ground state, with core levels and field gradients, in VASP (156 atoms): 2,193 s on 16 vCPUs (Intel Xeon)."]}